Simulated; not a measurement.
{"formula": "LaFe2B2", "space_group": "I4/mmm", "property": "Bader charges", "method": {"name": "r²SCAN, with Bader's analysis of the density", "program": "our DFT code", "known_error": "In our tests on over 100 crystals, our DFT code's and VASP's mean charges of an element differed by 0.01 e in the median, and by about 0.3 e at most, in perchlorates, where our DFT code's match a calculation with all the electrons."}, "notes": ["A Bader charge is not an oxidation state: in a salt it's usually smaller, and in an alloy it also counts how the atoms share the space.", "Our own script averages the atoms' charges, and gives any maximum of the density on a bond between two like atoms of a non-metal or metalloid to those atoms.", "Electrons between the atoms, as in an electride, count as an atom's unless the density has a maximum there.", "The remaining notes are on the crystal's structure and ground state.", "r²SCAN puts the magnetic metals Cr, Fe and Co too low in energy beside many of their compounds, so one that has been made can seem unstable, most of all where that element is among its competing phases.", "r²SCAN can give a metal moments that are too large, or that the real one lacks, and can choose the wrong order."], "caution": "The crystal's structure or ground state is in some doubt; see the notes after the results.", "values": {"mean_charges_e": {"La": 1.53, "Fe": 0.15, "B": -0.92}, "mean_basin_volumes_Å3": {"La": 20.7, "Fe": 11.3, "B": 12.6}}, "structure": {"cell": {"a": 3.583, "c": 10.656}, "sites": [["La", "2a", 0, 0, 0], ["Fe", "4d", 0, 0.5, 0.25], ["B", "4e", 0, 0, 0.3364]], "relaxed_in": "r²SCAN", "starting_structure": "a calculated one from the Alexandria database"}, "ground_state": {"method": "r²SCAN", "program": "our DFT code", "energy_above_hull_meV_per_atom": 70, "magnetic_order": "antiferromagnetic"}, "notes_on_the_results": {"notes": ["The remaining notes are on the crystal's structure and ground state.", "Learned potentials relaxed some other structures of this formula and put them higher, and DFT didn't calculate them, so one may still be lower."]}, "run_times": {"this_property": ["Our DFT code, r²SCAN single point with Bader charges (10 atoms, 784 k-points, spin-polarised): 25 s on 16 vCPUs (AMD EPYC)."]}}